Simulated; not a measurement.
{"formula": "WCrP2", "space_group": "Pmc2_1", "property": "plasma frequency and Fermi velocity", "method": {"name": "r²SCAN", "program": "The DFT code and BoltzTraP2 26.3.1", "known_error": "In our tests on 28 metals, its plasma frequencies missed the measured ones by 13% in the median and were mostly too high, most of all in the magnets Fe and FeSn, at 1.7 and 2.6 times the measured."}, "notes": ["BoltzTraP2 interpolated the bands from 1096 irreducible k-points. The sums over the Fermi surface are at 300 K, without spin–orbit coupling. The plasma frequency is Drude's, unscreened. All electrons are taken to have one mean free path λ, which isn't calculated. Correlations that make electrons heavier are left out.", "These are the figures of the magnetic order that is given, and can change much with that order.", "The remaining notes are on the crystal's structure and ground state.", "r²SCAN puts the magnetic metals Cr, Fe and Co too low in energy beside many of their compounds, so one that has been made can seem unstable, most of all where that element is among its competing phases.", "r²SCAN can give a metal moments that are too large, or that the real one lacks, and can choose the wrong order."], "caution": "The crystal's structure or ground state is in some doubt; see the notes after the results.", "values": {"plasma_frequency_eV": 1.8, "rms_fermi_velocity_1e5_m_per_s": 1.84, "resistivity_times_mean_free_path_1e-16_ohm_m2": 30.7, "lowest_plasma_frequency_eV": 1.65, "highest_plasma_frequency_eV": 1.91, "resistivity_times_mean_free_path_along_best_axis_1e-16_ohm_m2": 26.1, "resistivity_times_mean_free_path_along_worst_axis_1e-16_ohm_m2": 34.4}, "structure": {"cell": {"a": 3.215, "b": 6.143, "c": 5.561}, "sites": [["W", "2a", 0, 0.0537, 0], ["Cr", "2b", 0.5, 0.44, 0.0129], ["P", "2a", 0, 0.3263, 0.3175], ["P", "2b", 0.5, 0.1964, 0.6926]], "relaxed_in": "r²SCAN", "starting_structure": "a calculated one from the Materials Project"}, "ground_state": {"method": "r²SCAN", "program": "dft", "energy_above_hull_meV_per_atom": 78, "magnetic_order": "antiferromagnetic"}, "notes_on_the_results": {"notes": ["The plasma frequency is 1.91 eV along c, 1.84 along b and 1.65 along a, with a root mean square of 1.80. On their own k-mesh, these sums have 0.50 states per eV and atom at the Fermi level.", "The resistivity times λ is 26.1 × 10⁻¹⁶ Ω m² along c, 33.2 along b and 34.4 along a, with a harmonic mean of 30.7.", "The remaining notes are on the crystal's structure and ground state.", "The crystal lies 78 meV per atom above another structure of this formula, one from our own calculations in space group P6_3/mmc.", "Against the structure on which the magnetic orders were first compared, the lowest one's relaxation strains the crystal by up to 1.9% and shifts atoms by up to 0.05 Å."]}, "run_times": {"this_property": ["r²SCAN single point with band energies, 8 runs (16 atoms, 420 k-points, spin-polarised): from 37 s (bands at 68 k-points) to 97 s (bands at 548 k-points) on 16 vCPUs (AMD EPYC), summing to 10 min.", "BoltzTraP2, band interpolation and Boltzmann transport, 4 runs (16 atoms, 14 bands): from 6 s (68 irreducible k-points) to 15 s (1,096 irreducible k-points) on 4 vCPUs (AMD EPYC), summing to 35 s.", "Together these used 2.7 vCPU-hours."]}}